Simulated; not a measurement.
{"material": "amorphous SiO₂/largely crystalline HfO₂ with an oxide layer of 75% Y and 25% Eu", "family": "dipole layers between amorphous silica and largely crystalline hafnia", "design": {"dopant": "Y", "codopant": "Eu", "share": 25}, "added_cations_1e14_per_cm2": {"Eu": 1.81, "Y": 5.44}, "method": "Learned potentials made this structure. NEP89 quenched the two films, and PET-MAD relaxed them, and then, with every mass set to 25 u, melted the middle of the stack at 5000 K, held it at 3200 K for 4.5 ps, cooled it to 1400 K in 9 ps and then to 100 K, and relaxed it. r²SCAN in VASP at 420 eV (PAW, Γ point, dipole correction) then relaxed it for up to 12 steps, towards 0.12 eV/Å. Atoms tagged 0 stayed where the potentials put them, and those tagged 2 moved as one body. A threshold shift is the vacuum step of a blank, which is the same stack with a layer of HfO₂, less this stack's. The learned potential is poor for open 4f shells, so it melted Y in place of Eu, and only the DFT relaxation tells the two apart. There Eu is trivalent, with its 4f electrons held in the core, so their levels are left out of the gap. Our DFT code has no PAW file of Eu, Gd or Yb with 4f in the core, so VASP calculated these cells. The undoped ones are our DFT code's.", "check_against_measurements": "This method missed its check: for six elements, differences between mean shifts were 0.32 V off, where 0.25 was allowed and predicting no change gives 0.44. That supports a large change's direction, and not its size. The other quantities are unchecked. No measured shift was compared for Eu. Measured with Y alone, in other stacks: −0.14 V for 0.1 nm of its oxide, and −0.22 V for 0.7 nm (Zheng et al., IEEE Transactions on Electron Devices, 2022).", "limits": "There is no silicon channel, gate metal or fixed charge, and the layer was put at the interface by hand. The potentials have no explicit long-range electrostatics. PET-MAD's energies favour large dipoles more than r²SCAN's do, so it probably exaggerates differences between layers. The slab's free faces can set its gap. The melt's height is fixed by an assumed volume for each oxide, which the added thickness mostly repeats.", "note": "This is one small glass. Its step scatters from glass to glass by 0.6 to 1.2 V, depending on the layer, so only the mean of many is a prediction. A state's shares are of its weight inside VASP's PAW spheres, and another division would give other shares.", "zero_of_the_shifts": "The blank only adds HfO₂ to HfO₂, which should shift nothing, yet its vacuum step lies 0.26 ± 0.05 V from that of the stack with no layer, for an unknown cause. So the zero of these shifts is unsure by about that much, and those from the blank were mostly more negative than the measured ones.", "threshold_shift_of_all_cells_V": {"mean": -0.601, "standard_error": 0.073, "cells": 128, "mean_from_the_stack_with_no_layer": -0.336}, "r2SCAN": {"vacuum_step_hafnia_less_silica_eV": -1.518, "slab_gap_eV": 4.183, "highest_filled_state_shares": {"Si": 0.0, "O": 0.87, "Hf": 0.03, "Y": 0.07, "Eu": 0.02}, "lowest_empty_state_shares": {"Si": 0.0, "O": 0.14, "Hf": 0.86, "Y": 0.0, "Eu": 0.0}, "threshold_shift_V": -0.265, "largest_force_left_eV_per_angstrom": 0.107, "dopants": {"Eu": {"effective_coordination_number": 6.34, "oxygen_bond_angstrom": 2.358, "share_of_its_oxygens_on_Si": 0.25, "share_of_its_oxygens_on_Hf": 0.83}, "Y": {"effective_coordination_number": 5.3, "oxygen_bond_angstrom": 2.252, "share_of_its_oxygens_on_Si": 0.58, "share_of_its_oxygens_on_Hf": 0.5}}, "Si_O_Si_bridges": 40, "oxygens_on_one_Si": 16, "O_O_bonds": 0}, "structure_from_the_learned_potentials": {"cell_angstrom": [10.5, 10.5, 29.0], "elements": "Si Si Si O O Si O Si O O O O O Si O Si O Si O O O Si O O Si O O O O O Si Si Si O Si Si O Si O O O O Si O Si O O O O O Si Si O O O Si Si O O O Si O O Si O O O O O O O O O O Hf O Hf Hf Hf O O Hf O O O O O O Hf Hf O Hf Hf O O Hf Hf O O Hf Hf Hf O O O Hf O Hf O Hf Hf O O O O O Hf O O Hf O O O O O O O O O O Hf O O O O O Hf O O Hf O O O Hf O O O O O O Y Y O Eu Y Y O Y Eu O O O Y O", "tags": "01111111100001010101110111110010001100111110011111000000000100001001011121112222112112211221212212122121211122121112112211112121121122212122222111111111111111111111", "positions_angstrom": [[6.223, 4.49, 6.496], [6.23, 4.722, 9.476], [8.109, 2.688, 10.692], [7.608, 2.932, 14.953], [1.007, 9.879, 13.565], [1.197, 5.518, 10.981], [9.366, 3.236, 9.812], [2.033, 8.692, 13.025], [0.567, 6.989, 10.625], [4.187, 0.811, 5.846], [7.568, 8.087, 5.948], [6.368, 3.982, 8.024], [7.666, 4.291, 5.748], [8.237, 9.182, 15.184], [9.73, 7.758, 7.429], [6.792, 2.458, 16.341], [4.166, 2.169, 8.04], [7.525, 3.77, 13.454], [9.373, 4.705, 7.683], [5.944, 3.774, 13.057], [0.597, 4.88, 12.342], [1.203, 3.604, 13.278], [4.89, 8.663, 6.301], [0.986, 4.691, 9.594], [0.643, 10.158, 15.126], [7.018, 6.101, 9.982], [6.766, 9.13, 10.49], [4.945, 7.389, 10.772], [3.679, 10.112, 8.139], [10.27, 10.38, 7.156], [7.289, 10.331, 9.455], [9.988, 9.17, 8.17], [6.169, 7.696, 6.757], [6.127, 0.39, 8.321], [6.349, 7.628, 9.964], [3.826, 6.355, 10.212], [9.416, 6.224, 5.399], [9.2, 7.764, 5.894], [6.754, 3.544, 10.43], [2.834, 7.32, 9.328], [5.023, 4.952, 15.711], [0.051, 3.605, 14.447], [1.572, 8.125, 9.985], [8.571, 9.499, 8.847], [10.389, 3.931, 8.696], [9.52, 10.247, 15.297], [7.822, 1.121, 10.303], [8.34, 2.907, 12.313], [1.921, 8.975, 11.357], [1.739, 7.374, 13.875], [9.216, 4.729, 6.053], [3.746, 9.859, 6.519], [6.428, 7.874, 8.38], [5.076, 3.48, 5.891], [2.205, 9.547, 5.979], [0.645, 10.102, 5.823], [0.906, 2.618, 6.154], [0.977, 9.071, 8.79], [0.717, 1.18, 5.351], [4.64, 5.144, 9.516], [3.995, 2.358, 6.42], [5.842, 6.102, 6.458], [2.51, 2.918, 6.028], [4.596, 0.791, 8.802], [4.287, 0.905, 10.371], [0.59, 2.769, 7.774], [10.373, 3.712, 5.477], [1.476, 2.335, 12.354], [10.183, 8.895, 5.128], [1.089, 1.185, 15.496], [7.988, 5.262, 13.778], [3.925, 1.574, 13.988], [9.889, 4.617, 22.05], [4.746, 3.146, 19.601], [8.32, 4.854, 18.319], [2.76, 3.393, 17.755], [1.14, 0.482, 22.343], [6.389, 8.39, 23.44], [2.885, 3.143, 23.442], [6.389, 9.864, 22.051], [3.002, 6.099, 18.056], [9.957, 2.173, 19.692], [6.388, 1.891, 21.857], [1.082, 0.722, 20.201], [1.09, 5.742, 16.354], [4.637, 1.847, 23.815], [1.138, 1.852, 23.815], [4.442, 0.72, 20.243], [6.489, 2.078, 19.754], [9.888, 3.145, 23.442], [2.89, 9.867, 22.056], [9.754, 7.524, 19.765], [6.385, 3.142, 23.442], [6.746, 3.39, 17.708], [1.139, 7.1, 23.816], [9.892, 8.394, 23.444], [4.506, 3.574, 14.319], [2.889, 1.894, 21.857], [5.227, 2.372, 15.975], [4.638, 0.48, 22.342], [4.636, 5.728, 22.335], [8.235, 10.161, 18.218], [6.392, 7.14, 21.853], [4.356, 10.381, 16.535], [8.134, 1.847, 23.813], [1.113, 9.861, 18.562], [1.348, 9.217, 16.221], [2.88, 2.229, 19.741], [8.139, 7.097, 23.809], [1.138, 5.733, 22.339], [6.376, 7.168, 19.775], [1.134, 4.294, 23.869], [4.641, 5.964, 20.188], [10.043, 0.876, 18.076], [7.824, 1.29, 16.75], [4.637, 4.288, 23.863], [1.209, 4.886, 18.237], [1.385, 5.918, 20.114], [9.894, 1.896, 21.858], [2.889, 8.392, 23.442], [1.166, 3.307, 19.833], [6.523, 6.109, 18.031], [2.727, 0.804, 18.284], [8.175, 3.284, 19.788], [8.137, 4.289, 23.864], [8.114, 6.007, 20.201], [9.891, 9.866, 22.055], [7.872, 8.545, 19.588], [9.89, 8.88, 18.23], [6.388, 4.614, 22.05], [2.926, 7.276, 19.743], [1.11, 8.472, 20.035], [4.64, 7.095, 23.809], [2.887, 7.144, 21.855], [9.899, 7.146, 21.856], [2.619, 4.071, 13.986], [8.137, 5.729, 22.338], [2.816, 8.698, 18.211], [2.885, 4.616, 22.054], [8.138, 0.478, 22.342], [4.641, 9.537, 23.867], [8.137, 9.538, 23.868], [1.141, 9.542, 23.872], [4.448, 10.072, 18.518], [4.849, 8.455, 19.626], [6.291, 0.462, 18.542], [3.49, 9.381, 13.215], [4.819, 7.723, 15.465], [7.514, 9.022, 16.666], [8.271, 0.761, 20.132], [5.106, 9.701, 14.648], [9.997, 5.861, 14.789], [8.728, 7.68, 14.849], [4.699, 4.654, 17.965], [3.098, 1.613, 16.25], [3.008, 0.859, 12.101], [9.994, 3.517, 17.892], [6.732, 6.474, 15.647], [2.674, 7.336, 16.078], [9.96, 6.06, 18.474], [7.16, 9.745, 14.157], [2.803, 5.682, 11.278], [9.742, 2.262, 16.035], [8.479, 5.253, 16.374]]}, "structure_after_r2SCAN": {"cell_angstrom": [10.5, 10.5, 29.0], "elements": "Si Si Si O O Si O Si O O O O O Si O Si O Si O O O Si O O Si O O O O O Si Si Si O Si Si O Si O O O O Si O Si O O O O O Si Si O O O Si Si O O O Si O O Si O O O O O O O O O O Hf O Hf Hf Hf O O Hf O O O O O O Hf Hf O Hf Hf O O Hf Hf O O Hf Hf Hf O O O Hf O Hf O Hf Hf O O O O O Hf O O Hf O O O O O O O O O O Hf O O O O O Hf O O Hf O O O Hf O O O O O O Y Y O Eu Y Y O Y Eu O O O Y O", "tags": "01111111100001010101110111110010001100111110011111000000000100001001011121112222112112211221212212122121211122121112112211112121121122212122222111111111111111111111", "positions_angstrom": [[6.223, 4.49, 6.496], [6.265, 4.71, 9.475], [8.152, 2.645, 10.635], [7.734, 2.969, 14.753], [1.146, 9.857, 13.316], [1.218, 5.551, 10.908], [9.408, 3.196, 9.781], [2.178, 8.643, 12.842], [0.601, 7.018, 10.553], [4.187, 0.811, 5.846], [7.568, 8.087, 5.948], [6.368, 3.982, 8.024], [7.666, 4.291, 5.748], [8.441, 9.155, 14.874], [9.73, 7.758, 7.429], [6.936, 2.441, 16.102], [4.166, 2.169, 8.04], [7.632, 3.808, 13.285], [9.373, 4.705, 7.683], [6.055, 3.808, 12.871], [0.626, 4.9, 12.258], [1.295, 3.593, 13.112], [4.89, 8.663, 6.301], [1.0, 4.713, 9.541], [0.809, 10.176, 14.875], [7.03, 6.098, 9.994], [6.775, 9.115, 10.491], [4.931, 7.382, 10.724], [3.679, 10.112, 8.139], [10.27, 10.38, 7.156], [7.283, 10.316, 9.446], [9.988, 9.17, 8.17], [6.169, 7.696, 6.757], [6.127, 0.39, 8.321], [6.357, 7.622, 9.96], [3.846, 6.333, 10.134], [9.416, 6.224, 5.399], [9.2, 7.764, 5.894], [6.811, 3.516, 10.384], [2.861, 7.244, 9.185], [5.163, 5.006, 15.42], [0.168, 3.578, 14.284], [1.646, 8.091, 9.877], [8.571, 9.499, 8.847], [10.389, 3.931, 8.696], [9.693, 10.243, 15.062], [7.842, 1.089, 10.288], [8.451, 2.874, 12.226], [2.128, 8.92, 11.197], [1.837, 7.317, 13.651], [9.216, 4.729, 6.053], [3.746, 9.859, 6.519], [6.428, 7.874, 8.38], [5.076, 3.48, 5.891], [2.205, 9.547, 5.979], [0.645, 10.102, 5.823], [0.906, 2.618, 6.154], [0.977, 9.071, 8.79], [0.717, 1.18, 5.351], [4.674, 5.104, 9.509], [3.995, 2.358, 6.42], [5.842, 6.102, 6.458], [2.51, 2.918, 6.028], [4.596, 0.791, 8.802], [4.358, 0.899, 10.372], [0.59, 2.769, 7.774], [10.373, 3.712, 5.477], [1.523, 2.354, 12.144], [10.183, 8.895, 5.128], [1.252, 1.206, 15.19], [8.107, 5.301, 13.561], [4.059, 1.599, 13.772], [10.118, 4.555, 21.704], [4.953, 3.037, 19.309], [8.54, 4.818, 18.04], [2.925, 3.331, 17.475], [1.369, 0.42, 21.997], [6.618, 8.329, 23.094], [3.114, 3.082, 23.096], [6.618, 9.802, 21.705], [3.183, 6.065, 17.769], [10.174, 2.126, 19.386], [6.617, 1.83, 21.511], [1.298, 0.657, 19.874], [1.29, 5.696, 16.097], [4.866, 1.786, 23.469], [1.368, 1.79, 23.469], [4.639, 0.635, 19.924], [6.721, 2.026, 19.44], [10.118, 3.084, 23.096], [3.119, 9.805, 21.71], [9.954, 7.498, 19.443], [6.615, 3.081, 23.096], [6.977, 3.348, 17.472], [1.368, 7.038, 23.47], [10.121, 8.333, 23.098], [4.617, 3.606, 14.106], [3.118, 1.833, 21.511], [5.355, 2.446, 15.774], [4.868, 0.419, 21.996], [4.865, 5.667, 21.99], [8.44, 10.115, 17.897], [6.621, 7.079, 21.507], [4.593, 10.375, 16.239], [8.364, 1.786, 23.467], [1.321, 9.809, 18.237], [1.56, 9.255, 15.955], [3.075, 2.16, 19.43], [8.369, 7.036, 23.463], [1.367, 5.672, 21.993], [6.598, 7.134, 19.455], [1.364, 4.233, 23.523], [4.872, 5.91, 19.856], [10.245, 0.838, 17.76], [7.955, 1.239, 16.456], [4.866, 4.227, 23.517], [1.413, 4.841, 17.947], [1.625, 5.852, 19.813], [10.124, 1.835, 21.513], [3.118, 8.331, 23.096], [1.375, 3.238, 19.546], [6.762, 6.081, 17.727], [2.937, 0.735, 17.985], [8.399, 3.225, 19.509], [8.366, 4.228, 23.519], [8.326, 5.969, 19.882], [10.12, 9.805, 21.709], [8.076, 8.499, 19.244], [10.092, 8.845, 17.913], [6.617, 4.552, 21.704], [3.139, 7.233, 19.424], [1.321, 8.399, 19.682], [4.869, 7.034, 23.463], [3.116, 7.082, 21.509], [10.128, 7.084, 21.51], [2.722, 4.062, 13.778], [8.366, 5.667, 21.992], [3.038, 8.659, 17.902], [3.115, 4.555, 21.708], [8.368, 0.417, 21.996], [4.87, 9.476, 23.521], [8.366, 9.477, 23.522], [1.37, 9.481, 23.526], [4.663, 10.023, 18.208], [5.066, 8.385, 19.272], [6.507, 0.385, 18.273], [3.604, 9.34, 13.136], [5.109, 7.737, 15.167], [7.693, 9.002, 16.344], [8.501, 0.703, 19.803], [5.36, 9.699, 14.359], [10.209, 5.849, 14.544], [8.975, 7.669, 14.578], [4.904, 4.604, 17.694], [3.261, 1.562, 15.974], [3.014, 0.844, 12.005], [10.194, 3.48, 17.632], [6.961, 6.465, 15.368], [2.94, 7.305, 15.784], [10.182, 6.018, 18.203], [7.403, 9.711, 13.807], [2.818, 5.7, 11.21], [9.884, 2.23, 15.798], [8.703, 5.219, 16.119]]}, "run_times": ["melt and quench of 2 cells with the learned potential PET-MAD, 64 runs (164 atoms): 2,312 to 5,777 s each on 4 vCPUs (AMD EPYC, Intel Xeon).", "r²SCAN relaxation in VASP, 128 runs (164 atoms): 1,114 to 4,416 s each on 16 vCPUs (AMD EPYC, Intel Xeon).", "HSE06 single point in VASP, 4 runs (164 atoms): 1,417 to 2,151 s each on 16 vCPUs (AMD EPYC)."]}